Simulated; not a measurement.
{"formula": "FeSO4", "space_group": "Pnma", "property": "relaxed structure and ground state", "method": {"name": "BLYP", "program": "dft", "in_general": "The crystal is relaxed with density functional theory in a plane-wave PAW code, using BLYP, a GGA functional, with spin. DFT starts from a learned potential's guess (PET-MAD or PET-OMat) where that lies near the starting structure, and from the starting structure too where the guess goes far. A few collinear magnetic orders are tried wherever a moment survives, and the relaxation keeps the starting symmetry unless such an order lowers it. All this is at 0 K, for perfectly ordered crystals, without zero-point energy, spin–orbit coupling, a Hubbard U or long-range dispersion forces."}, "values": {"volume_Å3_per_atom": 12.81, "density_g_per_cm3": 3.28, "formation_energy_eV_per_atom": -1.175, "band_gap_eV": 0.32, "least_direct_gap_eV": 0.32, "magnetic_order": "antiferromagnetic", "net_spin_moment_μB_per_formula_unit": 0.0, "largest_atomic_spin_moment_μB": 3.3}, "structure": {"cell": {"a": 8.86, "b": 7.026, "c": 4.939}, "sites": [["Fe", "4a", 0, 0, 0], ["S", "4c", 0.1751, 0.25, 0.4652], ["O", "4c", 0.1153, 0.25, 0.7493], ["O", "4c", 0.3466, 0.25, 0.4637], ["O", "8d", 0.1238, 0.0739, 0.3229]], "relaxed_in": "BLYP", "starting_structure": "a measured one from the Crystallography Open Database", "before_relaxation": {"space_group": "Pnma", "cell": {"a": 8.704, "b": 6.801, "c": 4.787}, "sites": [["Fe", "4a", 0, 0, 0], ["S", "4c", 0.1782, 0.25, 0.4766], ["O", "4c", 0.1222, 0.25, 0.7681], ["O", "4c", 0.3496, 0.25, 0.4686], ["O", "8d", 0.1259, 0.0708, 0.3377]]}}, "measured": ["Measured at an unlisted temperature: a = 8.704 Å, b = 6.801 Å and c = 4.787 Å (Weil, Acta Crystallographica E, 2007; COD 2216658). The relaxed volume is 8.5% larger. In the measured cell, the relaxed fractional coordinates put every atom within 0.11 Å of its measured place."], "notes_on_the_results": {"notes": ["Relaxed FeSO₄: space group Pnma, 24 atoms in the primitive cell, 12.81 Å³ per atom, 3.28 g/cm³", "Neighbours: Fe has 6 O (2 at 2.00, 2 at 2.23 and 2 at 2.38 Å) [FeO₆ octahedron, uneven bonds, angles 74 to 106°]. S has 4 O (2 at 1.49, 1 at 1.50 and 1 at 1.52 Å). O1 has 1 S at 1.50 Å and 2 Fe at 2.38 Å. O2 has 1 S at 1.52 Å and 2 Fe at 2.23 Å. O3 has 1 S at 1.49 Å and 1 Fe at 2.00 Å (S–O–Fe 139°). The shortest Fe–Fe distance is 3.51 Å.", "Formation energy: −1.175 eV per atom, from ferromagnetic bcc Fe (space group Im-3m), orthorhombic S₈ (space group Fddd) and O₂ molecules.", "Magnetism: antiferromagnetic, with no net moment. Spins are parallel out to 3.51 Å, and opposed in all of the Fe–Fe pairs at 4.94 Å and in half at 5.07 Å. The spins form (001) layers 2.5 Å apart, two up and two down. The moments within atomic spheres, whose radii are about 0.4 of each atom's shortest bond and so grow with it, are Fe ±3.30, O1 ±0.03, O2 ±0.05, O3 ±0.04 μB.", "This is the lowest state found from 16 collinear starts. On the structure relaxed from parallel spins, rougher runs with fewer k-points give the states these energies in meV per Fe, by the share of Fe–Fe pairs that are opposed: this order (none at 3.51 Å, all at 4.94 Å and half at 5.07 Å), −11.6; none at 3.51 Å, none at 4.94 Å and all at 5.07 Å, −9.7; half at 3.51 Å, all at 4.94 Å and half at 5.07 Å, −7.9; all at 3.51 Å, none at 4.94 Å and none at 5.07 Å, −6.8; parallel, 0. With the full k-points, and relaxed only where that promised a gain, this state lies 11.6 meV per Fe below parallel spins. Relaxing this order promised next to no gain, so its structure is the one to which the parallel start relaxed. The list leaves out further states, from −4.9 up.", "Band gap (BLYP): 0.32 eV, direct. That is in the zone of the magnetic cell, which is twice as large as the crystal's primitive cell and folds its bands."]}, "run_times": {"this_calculation": ["BLYP single point, 10 runs (24 atoms): from 11 s (54 k-points, light settings) to 34 s (54 k-points, spin-polarised, light settings) on 4 vCPUs (AMD EPYC), summing to 3.0 min.", "BLYP single point, 16 runs (spin-polarised): from 7 s (24 atoms, 54 k-points, light settings) to 27 s (24 atoms, 192 k-points) on 16 vCPUs, summing to 4.2 min.", "BLYP relaxation (24 atoms, 72 k-points, spin-polarised, 8 steps): 12 s on 16 vCPUs (AMD EPYC).", "BLYP single point with band energies, 2 runs (48 atoms, 72 k-points, spin-polarised): 37 s (bands at 8 k-points) and 2.2 min (bands at 73 k-points) on 16 vCPUs.", "Together these used 2.1 vCPU-hours."]}}